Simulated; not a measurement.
{"formula": "Au2SbSe", "space_group": "R-3m", "property": "orbital make-up of the electronic states", "method": {"name": "r²SCAN, with Löwdin's projections of the states", "program": "our DFT code", "known_error": "In our tests on 61 crystals, our DFT code and VASP agreed within 0.05 eV on a centre and 1 point on a share nine times in ten, but another choice of orbitals often changes a share by 10 to 60% of itself, and typically moves a centre by 0.1 eV, or by 0.3 for an early metal's d and 0.7 for a metal's p."}, "notes": ["Our DFT code projects the states on free atoms' orbitals, made orthogonal by Löwdin's method, and our own script averages over energy, so counts and shares are approximate.", "A shell's centre is the mean energy of the middle 80% of its filled states, over all its element's atoms, and its marks are the means around their 10% and 90% points. Its count includes its share of the bonds, so a formally empty shell has one too.", "Energies are from the Fermi level, and states are counted down to −12 eV, or −17 for Sb 5s, Sb 5p and Se 4p. A shell may have gaps between its marks, so its centre is a mean and needn't be a level. Weight in a distant band can pull a mark far out, and the centre too.", "Densities of states are of both spins, and are converged to about 5%, except beside narrow peaks and in dips. Those at the Fermi level are averaged over about 0.1 eV, so beside a steep edge they take in its tail.", "The rest of the states lies in shells that aren't named, such as most elements' outer s, or in no orbital, as between the atoms. Most metals' empty p shells aren't projected on, so their neighbours' counts and shares take in part of that weight.", "These states are calculated without spin–orbit coupling, which would split Au 5d, Sb 5p and Se 4p."], "structure": {"cell": {"a": 3.912, "c": 19.676}, "sites": [["Au", "6c", 0, 0, 0.2485], ["Sb", "3a", 0, 0, 0], ["Se", "3b", 0, 0, 0.5]], "relaxed_in": "r²SCAN", "starting_structure": "a calculated one from the Alexandria database"}, "values": {"filled_shells": {"Au 5d": {"electrons_per_atom": 9.6, "centre_eV": -4.52, "lower_mark_eV": -5.8, "upper_mark_eV": -2.9}, "Sb 5s": {"electrons_per_atom": 1.8, "centre_eV": -9.46, "lower_mark_eV": -11.0, "upper_mark_eV": -2.5}, "Sb 5p": {"electrons_per_atom": 3.2, "centre_eV": -3.83, "lower_mark_eV": -6.4, "upper_mark_eV": -0.7}, "Se 4p": {"electrons_per_atom": 4.7, "centre_eV": -3.32, "lower_mark_eV": -6.2, "upper_mark_eV": -0.6}}, "states_at_the_fermi_level_per_eV_per_atom": 0.38, "mean_states_per_eV_per_atom_in_ranges_from_the_fermi_level": {"−1.5 to 0 eV": 0.52, "−0.3 to 0 eV": 0.42, "0 to 0.3 eV": 0.37, "0 to 1.5 eV": 0.34}, "shares_at_the_fermi_level_percent": {"Sb 5p": 31, "Se 4p": 30, "Au 5d": 19, "Sb 5s": 4, "the rest": 16}, "states_at_the_fermi_level_per_eV_per_atom_of_its_element": {"Au 5d": 0.15, "Sb 5s": 0.064, "Sb 5p": 0.47, "Se 4p": 0.45}}, "ground_state": {"method": "r²SCAN", "program": "our DFT code", "energy_above_hull_meV_per_atom": 114, "magnetic_order": "none"}, "notes_on_the_results": {"notes": ["Within 1.5 eV of the Fermi level the density of states, per eV and atom and averaged over about 0.1 eV, is highest (0.60) at −1.05 eV. Within 1.5 eV of the Fermi level it is lowest (0.28) at +1.20 eV."]}, "run_times": {"this_property": ["Our DFT code, r²SCAN single point with density of states (4 atoms, 11×11×11 k-mesh, 20×20×20 k-mesh for the density of states): 17 s on 16 vCPUs (Intel Xeon)."]}}